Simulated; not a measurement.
{"formula": "Mn5AuCl12", "space_group": "C2/m", "property": "relaxed structure and formation energy", "method": {"name": "r²SCAN+U+rVV10 (U = 1.7 eV on Mn)", "program": "dft", "known_error": "On oxides and halides with a U in our tests, it missed measured formation enthalpies by 0.03 eV per atom and volumes by 2% on average. Its competing phases and elements may have used any of our builds. Put on one zero, their energies agreed within 0.13 meV per atom in nine of ten, but about one magnetic run in fifty ended in another state."}, "notes": ["DFT took every step of the relaxation. No distortion of lower symmetry was looked for, except any that an order of spins or orbitals brings, so the crystal may be unstable against one.", "The values with spin–orbit coupling rest on a further run, with no atom moved and the spins started along c. All the others leave it out.", "The hull is built from a list of measured and predicted phases of these elements, in the same method. Most of those were relaxed by a learned potential and then loosely by DFT, which in a few left the potential's cell as it was.", "The energies of the metals with a U, and of O₂, F₂ and Cl₂, each have a shift that is fitted to measured formation enthalpies.", "A label such as Mn1 counts that element's sites, in the structure's order.", "The formation energy is relative to Mn's fitted energy, fcc Au and Cl₂'s fitted energy.", "Our list of phases has no other structure of this formula, so none was compared.", "r²SCAN+U+rVV10 can choose the wrong magnetic order, or give one to a crystal that really has none."], "caution": "Some of these results are doubtful; see the notes after them.", "structure": {"cell": {"a": 6.348, "b": 11.232, "c": 11.864, "beta": 101.36}, "sites": [["Au", "2a", 0, 0, 0], ["Mn", "2d", 0, 0.5, 0.5], ["Mn", "4g", 0, 0.3259, 0], ["Mn", "4h", 0, 0.1674, 0.5], ["Cl", "4i", 0.21, 0, 0.6193], ["Cl", "4i", 0.3609, 0, 0.1135], ["Cl", "8j", 0.2098, 0.3338, 0.619], ["Cl", "8j", 0.1371, 0.1763, 0.8734]], "relaxed_in": "r²SCAN+U+rVV10 (U = 1.7 eV on Mn)", "before_relaxation": {"source": "a guess, made by putting other elements into a known structure and scaling its cell", "space_group": "C2/m", "cell": {"a": 6.361, "b": 11.234, "c": 12.95, "beta": 90.97}, "sites": [["Au", "2a", 0, 0, 0], ["Mn", "2d", 0, 0.5, 0.5], ["Mn", "4g", 0, 0.336, 0], ["Mn", "4h", 0, 0.1659, 0.5], ["Cl", "4i", 0.17, 0, 0.6073], ["Cl", "4i", 0.3658, 0, 0.1099], ["Cl", "8j", 0.1732, 0.3327, 0.6062], ["Cl", "8j", 0.194, 0.1837, 0.8922]]}}, "values": {"formation_energy_eV_per_atom": -1.384, "energy_above_hull_meV_per_atom": 36, "band_gap_eV": 0.69, "density_g_per_cm3": 3.59, "volume_Å3_per_atom": 23.04, "magnetic_order": "antiferromagnetic", "kind_of_order_is_decided_in_this_method": true, "net_moment_μB_per_formula_unit": 0.0, "formation_energy_with_spin_orbit_eV_per_atom": -1.383, "band_gap_with_spin_orbit_eV": 0.68, "dimensions_of_bonding": 2, "is_polar": false, "nearest_neighbours_Å": {"Au–Cl": 2.42, "Mn–Cl": 2.49}, "neighbours": {"Au": "6 Cl (2 at 2.42 and 4 at 2.73 Å, the nearest two 180° apart)", "Mn1, Mn2 and Mn3": "6 Cl at 2.49 to 2.62 Å [MnCl₆ octahedron, angles 84 to 96°]", "Cl1 and Cl3": "3 Mn at 2.53 to 2.56 Å", "Cl2": "1 Au at 2.42 Å and 2 Mn at 2.62 Å", "Cl4": "2 Mn at 2.49 and 2.52 Å and 1 Au at 2.73 Å"}, "shortest_distances_of_other_pairs_Å": {"Mn–Mn": 3.6, "Au–Mn": 3.66}, "lowest_mixture_of_other_formulas": [{"formula": "MnCl2", "space_group": "R-3m", "share_of_atoms": 0.833, "formation_energy_eV_per_atom": -1.635, "structure_is_from": "the Materials Project"}, {"formula": "AuCl2", "space_group": "P-1", "share_of_atoms": 0.167, "formation_energy_eV_per_atom": -0.347, "structure_is_from": "the Materials Project"}], "energy_above_that_mixture_meV_per_atom": 36}, "notes_on_the_results": {"notes": ["Through its 6 Cl, Au shares edges with 6 Mn. Through their 6 Cl, Mn1 and Mn3 each share edges with 6 Mn. Through its 6 Cl, Mn2 shares edges with 3 Au and 3 Mn.", "The strongest bonds, judged by their lengths, form layers, and the shortest contact between those is Cl–Cl at 3.61 Å.", "Occupations of the d shells' natural orbitals, out of 1 for each spin, with U = 1.7 eV on Mn: Mn1, majority 1.00 × 5 and minority 0.10, 0.09, 0.02 × 3; Mn2, majority 1.00 × 4, 0.99 and minority 0.10, 0.09, 0.02 × 3; Mn3, majority 1.00 × 5 and minority 0.10, 0.09, 0.02 × 3.", "Whether the band gap is direct is left open, since the calculated cell, of 36 atoms, is nearly 6 copies of a smaller one, whose bands it folds together.", "The crystal has moments on Au, which has no U, and in our tests on such compounds the gap in r²SCAN+U+rVV10 was typically a third of HSE06's."]}, "run_times": {"relaxation_and_ground_state": ["The learned potential PET-OMat, first guess at the structure, which DFT may not use (18 atoms): 7 s on 4 vCPUs (AMD EPYC).", "r²SCAN+U+rVV10 single point, 111 runs (spin-polarised): from 5 s (18 atoms, 32 k-points, light settings) to 57 s (36 atoms, 16 k-points, light settings) on 16 vCPUs, summing to 37 min.", "r²SCAN+U+rVV10 search for the lowest filling of the orbitals, 2 runs (18 atoms, 9 k-points, spin-polarised, light settings): 2.6 to 3.0 min each on 4 vCPUs (Intel Xeon).", "r²SCAN+U+rVV10 relaxation, 11 runs (spin-polarised): from 13 s (18 atoms, 24 k-points, 2 steps) to 1.8 min (36 atoms, 48 k-points, 6 steps) on 16 vCPUs, summing to 8.1 min.", "r²SCAN+U+rVV10 single point with band energies, 4 runs (36 atoms, spin-polarised): from 16 s (16 k-points, bands at 16 k-points) to 2.0 min (48 k-points, bands at 43 k-points) on 16 vCPUs, summing to 4.1 min.", "r²SCAN+U+rVV10+SOC single point with band energies (36 atoms, 16 k-points, bands at 16 k-points): 86 s on 16 vCPUs (Intel Xeon).", "Together these used 14 vCPU-hours."]}}